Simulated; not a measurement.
{"series": "Core levels after adsorption of ethylenediamine on the metals, nitrides and oxides that meet in selective deposition", "what_changes": "the surface", "about": "These values are gathered from the members' own records, and the series may have further members that aren't given here. A pair of members is compared in the methods that have both. The methods disagree on it if two put it in opposite orders, each by more than any stated margin, and it's otherwise too close to tell if one is within that margin. Signs are counted likewise. A percentage is null where the mean size is within the margin. Agreement between methods doesn't show that they're right.", "quantities": [{"quantity": "shift from free ethylenediamine's N bonded to 2 H and C, in eV", "methods_and_checks": ["Plane-wave PAW DFT in VASP 6.6.1, as the difference of total energies with and without a core hole, corrected on a surface for the hole's periodic images. Each functional takes the same structure, which r²SCAN+rVV10 in our DFT code relaxed, mostly from a learned potential's proposal. Each element's binding energies are tied to one measured line, so the functionals' agreement on their size shows little, and it's their changes between members that test them. The runs have a frozen core, and on our test molecules r²SCAN's 2p shifts of Al, Si, P and S were on average 6 to 7% larger than all-electron PySCF's, by up to 0.6 eV, and some metals' were off by as large a share or more. A small shift whose initial- and final-state parts nearly cancel can be off by a larger one. A member with unlike atoms of an element gives the sort that its note names. Unless the quantity names an element, that atom can be of another element from one member to the next, as the one that binds comes first. Outside metals each face has its own zero, its vacuum level, so a change of binding energy between faces includes that of their potentials, and spectra wouldn't show it as it stands. Members can differ in their site and coverage, and their own records have the known errors."], "members": [{"member": "bare Cu(111)", "note": "1s of N in ethylenediamine, bonded to 2 H and C, and to Cu of the surface; counted from free ethylenediamine's N bonded to 2 H and C (the mean of 2 such atoms, at 404.74 eV in r²SCAN, which lie from 404.51 to 404.97); its sort is unchecked against measurements", "r²SCAN": 0.05, "RPBE": -0.15, "PBEsol": 0.05}, {"member": "α-cristobalite SiO₂(101) with 4.9 single silanols per nm²", "note": "1s of N in ethylenediamine (which has no bond to the surface), bonded to 2 H and C; the mean of 1 at 0.37 and 1 at 1.11 in r²SCAN; counted from free ethylenediamine's N bonded to 2 H and C (the mean of 2 such atoms, at 404.74 eV in r²SCAN, which lie from 404.51 to 404.97); its sort is unchecked against measurements", "r²SCAN": 0.74, "HSE06": 0.75, "PBEsol": 0.72}], "agreement": {"margin": 0.1, "all methods": {"on_each_member's_sign": {"agree": 1, "disagree": 0, "too_close_to_tell": 1}, "on_each_pair's_order": {"agree": 1, "disagree": 0}}, "PBEsol against r²SCAN": {"on_each_member's_sign": {"agree": 1, "disagree": 0, "too_close_to_tell": 1}, "on_each_pair's_order": {"agree": 1, "disagree": 0}, "mean_difference": -0.01, "mean_absolute_difference_as_percent_of_the_mean_size": 2.5, "mean_absolute_difference_in_changes_between_members_as_percent_of_their_mean_size": 2.9}}}, {"quantity": "shift from free ethylenediamine's C bonded to 2 H, N and C, in eV", "methods_and_checks": ["Plane-wave PAW DFT in VASP 6.6.1, as the difference of total energies with and without a core hole, corrected on a surface for the hole's periodic images. Each functional takes the same structure, which r²SCAN+rVV10 in our DFT code relaxed, mostly from a learned potential's proposal. Each element's binding energies are tied to one measured line, so the functionals' agreement on their size shows little, and it's their changes between members that test them. The runs have a frozen core, and on our test molecules r²SCAN's 2p shifts of Al, Si, P and S were on average 6 to 7% larger than all-electron PySCF's, by up to 0.6 eV, and some metals' were off by as large a share or more. A small shift whose initial- and final-state parts nearly cancel can be off by a larger one. A member with unlike atoms of an element gives the sort that its note names. Unless the quantity names an element, that atom can be of another element from one member to the next, as the one that binds comes first. Outside metals each face has its own zero, its vacuum level, so a change of binding energy between faces includes that of their potentials, and spectra wouldn't show it as it stands. Members can differ in their site and coverage, and their own records have the known errors."], "members": [{"member": "bare Cu(111)", "note": "1s of C in ethylenediamine, bonded to 2 H, N and C; counted from free ethylenediamine's C bonded to 2 H, N and C; its own record has a doubt; its sort is unchecked against measurements. With a hole in every cell the work function is under 2 eV, so the species probably draws too many electrons.", "r²SCAN": 0.29, "RPBE": 0.06, "PBEsol": 0.22}, {"member": "α-cristobalite SiO₂(101) with 4.9 single silanols per nm²", "note": "1s of C in ethylenediamine (which has no bond to the surface), bonded to 2 H, N and C; counted from free ethylenediamine's C bonded to 2 H, N and C; its sort is unchecked against measurements", "r²SCAN": 0.54, "HSE06": 0.54, "PBEsol": 0.51}], "agreement": {"margin": 0.1, "all methods": {"on_each_member's_sign": {"agree": 1, "disagree": 0, "too_close_to_tell": 1}, "on_each_pair's_order": {"agree": 1, "disagree": 0}}, "PBEsol against r²SCAN": {"on_each_member's_sign": {"agree": 2, "disagree": 0}, "on_each_pair's_order": {"agree": 1, "disagree": 0}, "mean_difference": -0.05, "mean_absolute_difference_as_percent_of_the_mean_size": 12.0, "mean_absolute_difference_in_changes_between_members_as_percent_of_their_mean_size": 16.0}}}]}